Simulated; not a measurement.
{"formula": "MgRhAuZn", "space_group": "F-43m", "property": "optical response and colour of a metal", "method": {"name": "r²SCAN", "program": "dft", "known_error": "In our tests on 21 metals, its reflectance near 633 nm missed the measured one by 4 percentage points in the median, but by 19 to 28 in copper, TiN and AuAl₂, and in an earlier test by 38 in VN."}, "notes": ["The spectrum is that of independent particles, without local fields or spin–orbit coupling. The free electrons' damping isn't calculated, but taken as 0.1 eV. The transitions between bands are smeared by 0.1 eV, and their lifetimes, which would smooth peaks and dips, are left out.", "A reflectance is a flat surface's at normal incidence, and the colour is that of its mirror reflection in daylight. They and ε are means over polarisations. The film is free-standing and has that mean ε, and the sunlight is AM1.5G. The sphere is far smaller than the wavelength, and a value for a range is a mean over photon energy. The dip is the lowest clear local minimum from 390 to 750 nm, and its place is only rough.", "r²SCAN puts the filled d bands of Au too high, so any transitions from them begin too low, in a true metal by some tenths of an eV.", "The lowest plasmon is taken as the first energy at which ε₁ rises through zero with an ε₂ under 2, or under 5 if that zero is sharp. The strongest peak of energy loss can lie far higher. Over 8 eV ε₁ often grazes zero, so the plasmon can be many eV wide, and another zero could have counted. Its energy hasn't been tested against measurement."], "values": {"unscreened_plasma_energy_of_free_electrons_eV": 6.43, "lowest_plasmon_eV": 15.07, "interband_onset_eV": null, "reflectance_percent": {"450 nm": 40, "550 nm": 49, "633 nm": 59, "650 nm": 60}, "permittivity_at_633_nm": {"ε1": -6.4, "ε2": 12}, "dip_in_reflectance": {"wavelength_nm": 480, "reflectance_percent": 40}, "interband_ε2": {"0.5 eV": 36, "0.75 eV": 17, "1 eV": 12, "1.25 eV": 12, "1.5 eV": 13, "2 eV": 11, "3 eV": 11, "5 eV": 4.7}, "plasmonic_quality_−ε1/ε2_at_633_nm": 0.55, "colour_CIELAB": {"L*": 76, "a*": 6, "b*": 11, "C*": 13}, "sunlight_absorbed_by_an_opaque_piece_percent": 36, "daylight_through_a_10_nm_film_percent": 41, "absorption_of_a_small_sphere_in_water_um2_per_um3": {"400 to 700 nm": 23, "700 to 1350 nm": 6.3}, "mean_interband_ε2_from_800_to_2500_nm": 16}, "structure": {"cell": {"a": 6.204}, "sites": [["Mg", "4a", 0, 0, 0], ["Rh", "4c", 0.25, 0.25, 0.25], ["Au", "4d", 0.75, 0.75, 0.75], ["Zn", "4b", 0.5, 0.5, 0.5]], "relaxed_in": "r²SCAN", "starting_structure": "a calculated one from the Alexandria database"}, "ground_state": {"method": "r²SCAN", "program": "dft", "energy_above_hull_meV_per_atom": 68, "magnetic_order": "none"}, "notes_on_the_results": {"notes": ["The mean ε₁ first rises through zero at 2.51 eV, but with an ε₂ of 9.0 that is too damped to count as a plasmon. The lowest zero that is sharp, or has little loss, is the plasmon at 15.07 eV.", "Up to 8 eV, the mean ε₂ of the transitions between bands has a local peak of 13 at 3.3 eV. It is already over 1 at 0.3 eV, the lowest energy that is looked at, so no onset is given. A clear window, in which it stays under 1 just above the plasmon, is looked for only where the plasmon lies under 5 eV.", "Between 0.5 and 5 eV, a small sphere of it in water absorbs with its most prominent peak at 2.36 eV, where its cross-section for each volume is 28 μm² per μm³ and ε is −1.7 + 8.7i. By 5 eV that cross-section has risen further, to 92. The sphere's plasmon needs ε₁ near −3.5 and a small ε₂."]}, "run_times": {"this_property": ["r²SCAN single point with independent-particle optics (4 atoms, 1,024 k-points, 55 bands, k·p interpolation between the k-points): 32 s on 4 vCPUs (Intel Xeon)."]}}